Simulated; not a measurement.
{"material": "La(111) on B-ended YB₂(0001) (aluminium diboride structure)", "family": "metal films on borides", "design": {"metal": "La(111)", "substrate": "YB2(0001):B"}, "interface": "La(111) on B-ended YB₂(0001) (aluminium diboride structure)", "metal_structure": "fcc", "model": "A clean film on a clean face, at 0 K. It is strained to a common cell with at least six of its atoms to a layer, and never to a smaller one or a multiple of that, even where the two lattices match, so it usually meets the face at many different sites. The work of adhesion is the work to part them, or twice the metal's surface energy if that is less. The contact angle follows from it by the Young–Dupré equation.", "method": "r²SCAN+rVV10 with PAW at 450 eV, in the DFT code. The learned potential PET-MAD searched for the face's reconstruction and the film's placing, and DFT relaxed the lowest that it found, with the ceramic's lower half held and the film's outer layers rigid. There is no dipole correction. Each material's crystal and surface energy, and an insulator's band edges, were calculated once beforehand, and aren't among this design's timed runs.", "check_against_measurements": {"summary": "The work of adhesion was compared with published wetting, mostly read at second hand (Samsonov 1973, Passerone 2006 and 2007, and others). Nearly all is of liquid drops, whose works were divided by 0.78, the median ratio of the liquids' measured tensions to the calculated surface energies. On 18 pairs, changes were 1.21 J/m² off, against 1.36 for predicting none. All 18 were calculated to wet fully, though 13 were measured at over 90°, perhaps on oxidised faces. Each value is then twice the metal's surface energy, whatever the substrate. With one disputed pair, Cu on TiB₂, the method is no better than predicting no change. The height is unchecked. Those pairs are all on TiB₂, ZrB₂ and HfB₂, so the other borides are unchecked, as are films of Sb, Bi and compounds.", "properties": {"work of adhesion": {"bar": "missed, with an error in a change of 1.21 J/m² where at most 0.45 was allowed, and 55% of signs right where 80% were needed", "least_change_taken_as_resolved": "1.3 J/m²"}}}, "warnings": ["This face's ending names its highest atoms, or an ionic crystal's highest cation, which needn't make up its whole outer plane."], "caution": "Some of these results are doubtful; see the notes after them.", "work_of_adhesion_J_per_m2": 1.7, "work_to_part_J_per_m2": 4.37, "work_to_part_before_sides_relax_J_per_m2": 5.32, "work_to_part_by_PET_MAD_J_per_m2": 4.42, "given_back_as_sides_relax_J_per_m2": {"film": 0.76, "ceramic": 0.19}, "contact_angle_degrees": 0, "metal_surface_energy_J_per_m2": 0.85, "ceramic_surface_energy_mean_of_both_faces_J_per_m2": 3.16, "first_layer_above_highest_ceramic_atom_angstrom": 1.95, "first_layer_to_nearest_ceramic_atom": {"La–B": {"least_angstrom": 2.61, "mean_angstrom": 2.72, "film_atoms": 7, "film_atoms_near_the_least": 7, "near_means_within_angstrom": 0.35}, "La–Y": {"least_angstrom": 3.95, "mean_angstrom": 3.97, "film_atoms": 7, "film_atoms_near_the_least": 7, "near_means_within_angstrom": 0.35}}, "in_the_top_angstrom_of_a_cell_of_the_bare_face": "2 B", "area_angstrom2": 84.6, "film_principal_strains": [0.01, 0.01], "angle_as_laid_between_film_shortest_in_plane_bond_and_face_shortest_repeat_degrees": 19.1, "k_mesh": [3, 3, 1], "crystals": ["YB₂ is indexed in P6/mmm, with a = 3.294 Å, c = 3.857 Å, as DFT relaxed it. It started from the Crystallography Open Database's entry 1510853, which PET-MAD relaxed first."], "structure_relaxed_by_PET_MAD": {"cell_angstrom": [[-4.942, -8.559, 0.0], [9.883, 0.0, 0.0], [0.0, 0.0, 31.945]], "elements": ["B", "B", "B", "B", "B", "B", "B", "B", "B", "B", "B", "B", "B", "B", "B", "B", "B", "B", "Y", "Y", "Y", "Y", "Y", "Y", "Y", "Y", "Y", "B", "B", "B", "B", "B", "B", "B", "B", "B", "B", "B", "B", "B", "B", "B", "B", "B", "B", "Y", "Y", "Y", "Y", "Y", "Y", "Y", "Y", "Y", "B", "B", "B", "B", "B", "B", "B", "B", "B", "B", "B", "B", "B", "B", "B", "B", "B", "B", "Y", "Y", "Y", "Y", "Y", "Y", "Y", "Y", "Y", "La", "La", "La", "La", "La", "La", "La", "La", "La", "La", "La", "La", "La", "La", "La", "La", "La", "La", "La", "La", "La", "La", "La", "La", "La", "La", "La", "La"], "positions_angstrom": [[6.591, -1.946, 14.963], [-0.017, -1.906, 15.122], [3.322, -1.909, 15.115], [4.926, -4.728, 15.06], [-1.636, -4.726, 15.058], [1.644, -4.75, 15.13], [3.277, -7.637, 15.163], [-3.294, -7.56, 15.195], [0.028, -7.639, 15.167], [8.253, -0.97, 15.056], [1.652, -0.941, 15.144], [4.931, -0.974, 15.054], [6.592, -3.754, 14.966], [-0.017, -3.787, 15.11], [3.319, -3.79, 15.114], [4.958, -6.629, 15.171], [-1.673, -6.618, 15.177], [1.644, -6.704, 15.174], [0.01, 0.015, 13.236], [3.285, 0.016, 13.237], [6.59, 0.006, 13.215], [-1.623, -2.85, 13.17], [1.648, -2.849, 13.218], [4.92, -2.852, 13.168], [-3.296, -5.711, 13.222], [0.008, -5.716, 13.235], [3.286, -5.718, 13.235], [6.592, -1.9, 11.253], [0.01, -1.895, 11.257], [3.29, -1.895, 11.257], [4.941, -4.762, 11.256], [-1.643, -4.762, 11.257], [1.649, -4.759, 11.262], [3.3, -7.611, 11.264], [-3.292, -7.609, 11.264], [-0.0, -7.61, 11.264], [8.24, -0.945, 11.255], [1.649, -0.947, 11.261], [4.94, -0.944, 11.256], [6.59, -3.807, 11.253], [0.009, -3.811, 11.257], [3.288, -3.811, 11.257], [4.94, -6.656, 11.264], [-1.644, -6.655, 11.264], [1.648, -6.656, 11.264], [0.0, 0.0, 9.332], [3.294, 0.0, 9.332], [6.589, 0.0, 9.332], [-1.647, -2.853, 9.332], [1.647, -2.853, 9.332], [4.942, -2.853, 9.332], [-3.294, -5.706, 9.332], [-0.0, -5.706, 9.332], [3.294, -5.706, 9.332], [6.589, -1.902, 7.378], [-0.0, -1.902, 7.378], [3.294, -1.902, 7.378], [4.941, -4.755, 7.378], [-1.648, -4.755, 7.378], [1.647, -4.755, 7.378], [3.294, -7.608, 7.378], [-3.295, -7.608, 7.378], [-0.0, -7.608, 7.378], [8.236, -0.951, 7.377], [1.647, -0.951, 7.377], [4.941, -0.951, 7.377], [6.588, -3.804, 7.377], [-0.0, -3.804, 7.377], [3.294, -3.804, 7.377], [4.941, -6.657, 7.377], [-1.648, -6.657, 7.377], [1.647, -6.657, 7.377], [9.883, 0.0, 5.5], [3.294, 0.0, 5.5], [6.588, 0.0, 5.5], [8.236, -2.853, 5.5], [1.647, -2.853, 5.5], [4.941, -2.853, 5.5], [6.588, -5.706, 5.5], [-0.001, -5.706, 5.5], [3.294, -5.706, 5.5], [1.678, -9.161, 17.163], [3.269, -5.666, 17.206], [-3.271, -11.408, 17.162], [4.92, -8.61, 17.238], [1.615, -13.663, 17.176], [8.296, -8.623, 17.222], [4.904, -14.177, 17.206], [-0.109, -11.741, 20.271], [0.956, -8.282, 20.353], [-3.62, -13.238, 20.861], [3.488, -11.059, 20.28], [4.189, -7.026, 20.624], [7.052, -9.586, 20.867], [2.611, -14.534, 20.509], [0.681, -14.088, 23.425], [1.387, -10.419, 23.425], [2.093, -6.751, 23.425], [4.211, -12.865, 23.425], [4.917, -9.196, 23.425], [7.741, -11.642, 23.425], [8.446, -7.974, 23.425], [3.505, -10.827, 26.445], [4.211, -7.158, 26.445], [-0.025, -12.05, 26.445], [7.035, -9.604, 26.445], [2.799, -14.495, 26.445], [10.564, -8.381, 26.445], [6.329, -13.272, 26.445]]}, "structure_relaxed_by_DFT": {"cell_angstrom": [[-4.942, -8.559, 0.0], [9.883, 0.0, 0.0], [0.0, 0.0, 31.945]], "elements": ["B", "B", "B", "B", "B", "B", "B", "B", "B", "B", "B", "B", "B", "B", "B", "B", "B", "B", "Y", "Y", "Y", "Y", "Y", "Y", "Y", "Y", "Y", "B", "B", "B", "B", "B", "B", "B", "B", "B", "B", "B", "B", "B", "B", "B", "B", "B", "B", "Y", "Y", "Y", "Y", "Y", "Y", "Y", "Y", "Y", "B", "B", "B", "B", "B", "B", "B", "B", "B", "B", "B", "B", "B", "B", "B", "B", "B", "B", "Y", "Y", "Y", "Y", "Y", "Y", "Y", "Y", "Y", "La", "La", "La", "La", "La", "La", "La", "La", "La", "La", "La", "La", "La", "La", "La", "La", "La", "La", "La", "La", "La", "La", "La", "La", "La", "La", "La", "La"], "positions_angstrom": [[6.586, -1.946, 14.963], [-0.023, -1.916, 15.092], [3.319, -1.915, 15.094], [4.933, -4.714, 15.048], [-1.628, -4.714, 15.048], [1.64, -4.752, 15.121], [3.28, -7.623, 15.174], [-3.29, -7.549, 15.202], [0.032, -7.637, 15.172], [8.256, -0.982, 15.046], [1.659, -0.948, 15.123], [4.93, -0.989, 15.046], [6.589, -3.756, 14.965], [-0.022, -3.792, 15.091], [3.315, -3.782, 15.091], [4.964, -6.634, 15.176], [-1.67, -6.63, 15.174], [1.655, -6.711, 15.202], [0.011, 0.013, 13.205], [3.29, 0.013, 13.204], [6.592, 0.004, 13.191], [-1.632, -2.85, 13.14], [1.647, -2.851, 13.186], [4.927, -2.853, 13.137], [-3.293, -5.706, 13.193], [0.008, -5.718, 13.204], [3.289, -5.713, 13.206], [6.59, -1.896, 11.243], [0.008, -1.895, 11.248], [3.288, -1.895, 11.247], [4.939, -4.764, 11.245], [-1.643, -4.763, 11.246], [1.648, -4.759, 11.25], [3.297, -7.607, 11.25], [-3.294, -7.607, 11.252], [-0.001, -7.608, 11.251], [8.241, -0.941, 11.245], [1.648, -0.946, 11.249], [4.94, -0.942, 11.244], [6.59, -3.808, 11.243], [0.008, -3.809, 11.248], [3.288, -3.81, 11.247], [4.941, -6.656, 11.251], [-1.645, -6.656, 11.25], [1.649, -6.656, 11.252], [0.0, 0.0, 9.332], [3.294, 0.0, 9.332], [6.589, 0.0, 9.332], [-1.647, -2.853, 9.332], [1.647, -2.853, 9.332], [4.942, -2.853, 9.332], [-3.294, -5.706, 9.332], [0.0, -5.706, 9.332], [3.294, -5.706, 9.332], [6.589, -1.902, 7.378], [-0.0, -1.902, 7.378], [3.294, -1.902, 7.378], [4.941, -4.755, 7.378], [-1.648, -4.755, 7.378], [1.647, -4.755, 7.378], [3.294, -7.608, 7.378], [-3.295, -7.608, 7.378], [-0.0, -7.608, 7.378], [8.236, -0.951, 7.377], [1.647, -0.951, 7.377], [4.941, -0.951, 7.377], [6.588, -3.804, 7.377], [-0.0, -3.804, 7.377], [3.294, -3.804, 7.377], [4.941, -6.657, 7.377], [-1.648, -6.657, 7.377], [1.647, -6.657, 7.377], [9.883, 0.0, 5.5], [3.294, 0.0, 5.5], [6.588, 0.0, 5.5], [8.236, -2.853, 5.5], [1.647, -2.853, 5.5], [4.941, -2.853, 5.5], [6.588, -5.706, 5.5], [-0.001, -5.706, 5.5], [3.294, -5.706, 5.5], [1.666, -9.06, 17.132], [3.328, -5.601, 17.166], [-3.309, -11.406, 17.137], [4.932, -8.635, 17.164], [1.656, -13.768, 17.141], [8.274, -8.604, 17.174], [4.922, -14.233, 17.174], [-0.117, -11.827, 20.46], [0.736, -8.279, 20.705], [-3.518, -13.205, 20.832], [3.478, -11.005, 20.42], [4.19, -7.08, 20.669], [6.955, -9.584, 20.831], [2.781, -14.515, 20.756], [0.66, -14.108, 23.668], [1.366, -10.439, 23.668], [2.072, -6.771, 23.668], [4.189, -12.885, 23.668], [4.895, -9.217, 23.668], [7.719, -11.662, 23.668], [8.425, -7.994, 23.668], [3.483, -10.847, 26.688], [4.189, -7.179, 26.688], [-0.046, -12.07, 26.688], [7.013, -9.624, 26.688], [2.778, -14.515, 26.688], [10.543, -8.401, 26.688], [6.307, -13.292, 26.688]]}, "work_of_adhesion_is_capped": "The calculated work to part is larger than the metal's own work of cohesion, so the work of adhesion is the latter. The work to part is the interface's, and a margin of under about 0.1 J/m² doesn't settle which would break first.", "notes_on_the_results": {"warnings": ["The first layer's atoms have moved sideways against one another by 1.2 Å in rms, so that layer has turned or rearranged under the rest of the film, and the results are for that structure. In PET-MAD this placing takes 4.42 J/m² to part, against a median of 4.31 for all 16.", "The ceramic's top, from which the height is taken, is at its highest B, and 0.22 Å above the bare face's. Of the atoms in its outer 1 Å, 12 of 18 B have risen by 0.11 to 0.23 Å. The rest have kept their heights within 0.1 Å."]}, "run_times": ["search of a film's placings with PET-MAD (109 atoms): 88 s on 16 vCPUs (Intel Xeon).", "r²SCAN+rVV10 relaxation of a slab, 6 runs (28 to 109 atoms): 55 to 940 s each on 16 vCPUs (Intel Xeon)."]}